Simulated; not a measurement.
{"formula": "Na6PbO5", "space_group": "I4mm", "property": "band gap under pressure", "method": {"name": "r²SCAN, from cells of slightly less and more volume with the shape and atoms relaxed, at 0 K", "program": "dft", "known_error": "In our tests of r²SCAN on nine mostly stiff crystals without moments, the gap's dE/d ln V was on average 1.0 eV from the measured one and its dE/dP 7 meV per GPa, though a soft crystal's error per GPa can be many times that."}, "notes": ["The slopes leave out spin–orbit coupling, which can change them.", "The remaining notes are on the crystal's structure and ground state.", "The gap in r²SCAN is typically 20 to 30% too narrow, by our tests."], "structure": {"cell": {"a": 7.71, "c": 5.522}, "sites": [["Na", "4b", 0, 0.5, 0], ["Na", "8c", 0.1986, 0.1986, 0.098], ["Pb", "2a", 0, 0, 0.6578], ["O", "2a", 0, 0, 0.2748], ["O", "8d", 0.2725, 0, 0.7603]], "relaxed_in": "r²SCAN", "starting_structure": "a calculated one from the Materials Project"}, "values": {"gap_slope_with_pressure_meV_per_GPa": 59.9, "gap_slope_with_log_volume_eV": -4.04, "least_direct_gap_slope_with_log_volume_eV": -4.04, "hydrostatic_bulk_modulus_GPa": 67.5}, "ground_state": {"method": "r²SCAN", "program": "dft", "energy_above_hull_meV_per_atom": 0, "band_gap_eV": 1.76, "band_gap_with_spin_orbit_eV": 1.78, "magnetic_order": "none"}, "notes_on_the_results": {"notes": ["With 2% less and more volume (steps of 0.02 in ln V), and the shape and atoms relaxed, the pressure changes by +1.41 and −1.29 GPa, which is a bulk modulus of 67.5 GPa. Each 1% of volume changes a by 0.29% and c by 0.42%.", "The r²SCAN gap changes by +82 meV when squeezed and by −80 meV when stretched, so dE/d ln V is −4.04 eV and dE/dP is 59.9 meV per GPa.", "The gap stays direct, so the least direct gap has nearly the same slope."]}, "run_times": {"this_property": ["r²SCAN relaxation in a fixed cell, 5 runs (12 atoms, 256 k-points): from 9 s (2 steps) to 15 s (4 steps) on 16 vCPUs (AMD EPYC), summing to 60 s.", "r²SCAN single point with band energies, 3 runs (12 atoms, bands at 30 k-points): from 11 s to 12 s (both of those: 4×4×4 k-mesh) on 4 vCPUs (AMD EPYC), summing to 35 s.", "Together these used 18 vCPU-minutes."]}}